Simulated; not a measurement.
{"formula": "Hf3ZrZnGa11", "space_group": "P4mm", "property": "relaxed structure and formation energy", "method": {"name": "r²SCAN", "program": "dft", "known_error": "On alloys and other crystals with few anions or none in our tests, it missed measured formation enthalpies by 0.05 eV per atom and volumes by 1.5% on average. Its competing phases and elements may have used any of our builds. Put on one zero, their energies agreed within 0.13 meV per atom in nine of ten, but about one magnetic run in fifty ended in another state."}, "notes": ["A learned potential took the relaxation's first steps, and DFT finished it. No distortion of lower symmetry was looked for, except any that an order of spins or orbitals brings, so the crystal may be unstable against one.", "The values with spin–orbit coupling rest on a further run, with no atom moved. All the others leave it out.", "The hull is built from a list of measured and predicted phases of these elements, in the same method. Most of those were relaxed by a learned potential and then loosely by DFT, which in a few left the potential's cell as it was.", "In our tests the cohesive energies of 22 transition metals missed by 0.4 eV per atom on average, and a compound carries its elements' errors in proportion.", "The states at the Fermi level are averaged over about 0.1 eV.", "A label such as Hf1 counts that element's sites, in the structure's order.", "Our list of phases has no other structure of this formula, so none was compared."], "values": {"formation_energy_eV_per_atom": -0.429, "energy_above_hull_meV_per_atom": 13, "cohesive_energy_eV_per_atom": 4.02, "band_gap_eV": 0.0, "states_at_fermi_level_per_eV_per_atom": 0.22, "unenhanced_sommerfeld_coefficient_mJ_per_K2_per_mol_of_atoms": 0.53, "density_g_per_cm3": 9.06, "volume_Å3_per_atom": 16.72, "magnetic_order": "none", "formation_energy_with_spin_orbit_eV_per_atom": -0.428, "band_gap_with_spin_orbit_eV": 0.0, "states_at_fermi_level_with_spin_orbit_per_eV_per_atom": 0.22, "dimensions_of_bonding": 3, "is_polar": true, "nearest_neighbours_Å": {"Ga–Ga": 2.79, "Hf–Ga": 2.79, "Hf–Zn": 2.79, "Zr–Ga": 2.79}, "neighbours": {"Hf1 and Hf3": "12 Ga at 2.79 to 3.07 Å [cuboctahedron]", "Hf2": "4 Zn at 2.79 Å and 8 Ga (4 at 2.79 and 4 at 2.94 Å) [cuboctahedron]", "Zr": "12 Ga (4 at 2.79, 4 at 2.86 and 4 at 3.03 Å) [cuboctahedron]", "Zn": "4 Hf at 2.79 Å and 8 Ga (4 at 2.84 and 4 at 2.89 Å) [cuboctahedron]", "Ga1 and Ga3": "4 Hf at 2.79 Å and 8 Ga at 2.89 to 2.97 Å [cuboctahedron]", "Ga2": "4 Zr at 2.79 Å and 8 Ga (4 at 2.91 and 4 at 2.98 Å) [cuboctahedron]", "Ga4 and Ga5": "6 Ga at 2.79 to 2.91 Å, 4 Hf at 2.79 to 3.07 Å and 2 Zn at 2.84 to 2.89 Å [cuboctahedron]", "Ga6 and Ga7": "8 Ga at 2.79 to 2.98 Å, 2 Hf at 2.82 to 3.01 Å and 2 Zr at 2.86 to 3.03 Å [cuboctahedron]"}, "shortest_distances_of_other_pairs_Å": {"Hf–Hf": 3.94, "Zr–Zr": 3.94, "Zn–Zn": 3.94}, "lowest_mixture_of_other_formulas": [{"formula": "HfGa3", "space_group": "I4/mmm", "share_of_atoms": 0.5, "formation_energy_eV_per_atom": -0.412, "structure_is_from": "the Materials Project"}, {"formula": "ZrGa3", "space_group": "I4/mmm", "share_of_atoms": 0.25, "formation_energy_eV_per_atom": -0.521, "structure_is_from": "the Materials Project"}, {"formula": "HfZnGa2", "space_group": "P4/mmm", "share_of_atoms": 0.25, "formation_energy_eV_per_atom": -0.422, "structure_is_by_analogy": true}], "energy_above_that_mixture_meV_per_atom": 13}, "structure": {"cell": {"a": 3.941, "c": 17.229}, "sites": [["Hf", "1a", 0, 0, 0], ["Hf", "1a", 0, 0, 0.2343], ["Hf", "1b", 0.5, 0.5, 0.4974], ["Zr", "1b", 0.5, 0.5, 0.7343], ["Zn", "1b", 0.5, 0.5, 0.2386], ["Ga", "1a", 0, 0, 0.4856], ["Ga", "1a", 0, 0, 0.7388], ["Ga", "1b", 0.5, 0.5, 0.9966], ["Ga", "2c", 0.5, 0, 0.1196], ["Ga", "2c", 0.5, 0, 0.3611], ["Ga", "2c", 0.5, 0, 0.6143], ["Ga", "2c", 0.5, 0, 0.8682]], "relaxed_in": "r²SCAN", "before_relaxation": {"source": "a calculated one, made by putting other elements into a structure from the Materials Project or the Crystallography Open Database and relaxing it with the learned potential PET-OMat", "space_group": "P4mm", "cell": {"a": 3.983, "c": 17.442}, "sites": [["Hf", "1a", 0, 0, 0], ["Hf", "1a", 0, 0, 0.234], ["Hf", "1b", 0.5, 0.5, 0.4944], ["Zr", "1b", 0.5, 0.5, 0.734], ["Zn", "1b", 0.5, 0.5, 0.2382], ["Ga", "1a", 0, 0, 0.4868], ["Ga", "1a", 0, 0, 0.7398], ["Ga", "1b", 0.5, 0.5, 0.9952], ["Ga", "2c", 0.5, 0, 0.1192], ["Ga", "2c", 0.5, 0, 0.3604], ["Ga", "2c", 0.5, 0, 0.6133], ["Ga", "2c", 0.5, 0, 0.8679]]}}, "notes_on_the_results": {"notes": ["The formation energy is relative to hcp Hf, ω-Zr (lower in r²SCAN than its usual form), hcp Zn and α-Ga.", "No lower state came from starting with parallel spins."]}, "run_times": {"relaxation_and_ground_state": ["The learned potential PET-MAD, first guess at the structure, which DFT may not use (16 atoms): 11 s on 4 vCPUs (AMD EPYC).", "r²SCAN single point, 5 runs (16 atoms): from 14 s (128 k-points, light settings) to 82 s (324 k-points) on 4 vCPUs, summing to 3.2 min.", "r²SCAN relaxation (16 atoms, 196 k-points, 6 steps): 27 s on 16 vCPUs (AMD EPYC).", "r²SCAN relaxation (16 atoms, 324 k-points, 5 steps): 2.6 min on 4 vCPUs (Intel Xeon Platinum 8488C).", "r²SCAN single point with band energies (16 atoms, 196 k-points, bands at 111 k-points): 91 s on 4 vCPUs (Intel Xeon 6975P-C).", "r²SCAN single point with density of states (16 atoms, 98 k-points, 784-point k-mesh for the density of states): 2.0 min on 4 vCPUs (Intel Xeon Platinum 8375C).", "r²SCAN+SOC single point with density of states (16 atoms, 98 k-points, 784-point k-mesh for the density of states): 4.7 min on 4 vCPUs (Intel Xeon 6975P-C).", "Together these used 64 vCPU-minutes."]}}